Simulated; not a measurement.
{"formula": "EuRuGe", "space_group": "P4/nmm", "property": "relaxed structure and formation energy", "method": {"name": "r²SCAN", "program": "dft", "known_error": "On alloys and other crystals with few anions or none in our tests, it missed measured formation enthalpies by 0.05 eV per atom and volumes by 1.5% on average. Its competing phases and elements may have used any of our builds. Put on one zero, their energies agreed within 0.13 meV per atom in nine of ten, but about one magnetic run in fifty ended in another state."}, "notes": ["A learned potential took the relaxation's first steps, and DFT finished it. No distortion of lower symmetry was looked for, except any that an order of spins or orbitals brings, so the crystal may be unstable against one.", "The hull is built from a list of measured and predicted phases of these elements, in the same method. Most of those were relaxed by a learned potential and then loosely by DFT, which in a few left the potential's cell as it was.", "In our tests the cohesive energies of 22 transition metals missed by 0.4 eV per atom on average, and a compound carries its elements' errors in proportion.", "The states at the Fermi level are averaged over about 0.1 eV.", "r²SCAN puts Eu's filled 4f levels too high, which narrows the gap of a compound of divalent Eu or closes it, and its volume can be 5% too small.", "r²SCAN can choose the wrong magnetic order in a metal."], "structure": {"origin_choice": 2, "cell": {"a": 4.34, "c": 6.837}, "sites": [["Eu", "2c", 0.25, 0.25, 0.3183], ["Ru", "2a", 0.75, 0.25, 0], ["Ge", "2c", 0.25, 0.25, 0.8213]], "relaxed_in": "r²SCAN", "before_relaxation": {"source": "a calculated one from the Open Quantum Materials Database", "space_group": "P4/nmm", "origin_choice": 2, "cell": {"a": 4.374, "c": 6.797}, "sites": [["Eu", "2c", 0.25, 0.25, 0.3091], ["Ru", "2a", 0.75, 0.25, 0], ["Ge", "2c", 0.25, 0.25, 0.8183]]}}, "values": {"formation_energy_eV_per_atom": -0.617, "energy_above_hull_meV_per_atom": 0, "cohesive_energy_eV_per_atom": 4.74, "band_gap_eV": 0.0, "states_at_fermi_level_per_eV_per_atom": 0.62, "unenhanced_sommerfeld_coefficient_mJ_per_K2_per_mol_of_atoms": 1.45, "density_g_per_cm3": 8.4, "volume_Å3_per_atom": 21.47, "magnetic_order": "ferromagnetic", "kind_of_order_is_decided_in_this_method": true, "net_moment_μB_per_formula_unit": 7.06, "dimensions_of_bonding": 3, "is_polar": false, "nearest_neighbours_Å": {"Ru–Ge": 2.49, "Eu–Ru": 3.07}, "neighbours": {"Eu": "4 Ru at 3.07 Å, 6 Ge (4 at 3.21, 1 at 3.40 and 1 at 3.44 Å) and 4 Eu at 3.95 Å", "Ru": "4 Ge at 2.49 Å, 4 Ru at 3.07 Å and 4 Eu at 3.07 Å", "Ge": "4 Ru at 2.49 Å and 6 Eu (4 at 3.21, 1 at 3.40 and 1 at 3.44 Å)"}, "shortest_distances_of_other_pairs_Å": {"Ge–Ge": 3.92}, "lowest_mixture_of_other_formulas": [{"formula": "EuRu2Ge2", "space_group": "I4/mmm", "share_of_atoms": 0.476, "formation_energy_eV_per_atom": -0.607, "structure_is_from": "the Materials Project"}, {"formula": "Eu5Ge3", "space_group": "I4/mcm", "share_of_atoms": 0.381, "formation_energy_eV_per_atom": -0.739, "structure_is_from": "the Materials Project"}, {"formula": "Ru", "share_of_atoms": 0.143}], "energy_above_that_mixture_meV_per_atom": -46}, "notes_on_the_results": {"notes": ["The formation energy is relative to distorted bcc Eu (antiferromagnetic in r²SCAN), hcp Ru and diamond Ge.", "Learned potentials relaxed some other structures of this formula and put them higher, and DFT didn't calculate them. The nearest is in space group Pnma, and is estimated to lie about 105 meV per atom higher.", "The relaxed crystal is itself among the listed phases, one built by analogy with a form of LaRuGe."]}, "run_times": {"relaxation_and_ground_state": ["The learned potential PET-OMat, first guess at the structure, which DFT may not use (6 atoms): 13 s on 4 vCPUs (AMD EPYC).", "r²SCAN single point, 8 runs (spin-polarised): from 12 s (6 atoms, 64 k-points) to 38 s (12 atoms, 128 k-points, light settings) on 4 vCPUs (Intel Xeon), summing to 3.2 min.", "r²SCAN single point, 4 runs (spin-polarised): from 9 s (12 atoms, 384 k-points) to 17 s (24 atoms, 64 k-points, light settings) on 16 vCPUs, summing to 47 s.", "r²SCAN relaxation, 2 runs (spin-polarised): 16 s (6 atoms, 294 k-points, 5 steps) and 21 s (12 atoms, 144 k-points, 4 steps) on 16 vCPUs (Intel Xeon).", "r²SCAN single point with band energies (6 atoms, 640 k-points, bands at 179 k-points, spin-polarised): 16 s on 16 vCPUs (Intel Xeon).", "Together these used 40 vCPU-minutes."]}}